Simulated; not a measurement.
{"formula": "Tl2Ag2ThTe4", "space_group": "C2/m", "property": "refractive index and optical absorption", "method": {"name": "r²SCAN+rVV10 by independent particles, moved to HSE06's gap, without excitons, local fields, phonons or spin–orbit coupling", "program": "dft", "known_error": "In our tests on 54 crystals with direct gaps over 1.2 eV, it missed the refractive index measured below the gap by 3% on average, while Abbe numbers were about a quarter too high, and absorption near the edge was often only half the measured."}, "notes": ["If p, d or f levels of Tl and Te form a band edge, spin–orbit coupling mixes them, which can brighten a weak or forbidden transition, though not one that parity forbids, and can shrink the spread between polarisations.", "The onsets share the error of HSE06's gap. In our tests on 80 compounds of Cu or Ag, HSE06 missed the measured gap by 0.35 eV on average, and was usually too narrow.", "The remaining notes are on the crystal's structure and ground state.", "r²SCAN+rVV10 puts Cu's and Ag's filled d levels too high, so such a compound's gap is typically 0.6 to 1.1 eV too narrow, and can close."], "caution": "Some of these results are doubtful; see the notes after them.", "values": {"refractive_index_at_long_wavelengths": 3.21, "electronic_permittivity": 10.3, "refractive_index_at_589_nm": 4.01, "refractive_index_at_589_nm_by_polarisation": {"along c": 3.97, "along b": 3.98, "perpendicular to the bc plane": 4.07}, "birefringence_at_long_wavelengths": 0.078, "birefringence_at_589_nm": 0.104, "abbe_number": null, "onset_of_direct_absorption_at_1_per_μm_eV": 1.77, "onset_above_band_gap_eV": 0.38, "onset_of_direct_absorption_at_10_per_μm_eV": 2.37, "direct_absorption_at_589_nm_per_μm": 2.0, "efficiency_of_an_ideal_solar_cell_0.5_μm_thick_by_direct_absorption_percent": 19.8}, "structure": {"cell": {"a": 16.079, "b": 4.492, "c": 8.415, "beta": 111.1}, "sites": [["Tl", "4i", 0.1339, 0, 0.5752], ["Ag", "4i", 0.3124, 0, 0.0028], ["Th", "2a", 0, 0, 0], ["Te", "4i", 0.2053, 0, 0.2181], ["Te", "4i", 0.4861, 0, 0.2494]], "relaxed_in": "r²SCAN+rVV10", "starting_structure": "a calculated one from the Alexandria database"}, "ground_state": {"method": "r²SCAN+rVV10", "program": "dft", "energy_above_hull_meV_per_atom": 12, "magnetic_order": "none"}, "notes_on_the_results": {"notes": ["Every transition is moved up by 0.24 eV, which makes the least direct gap 1.39 eV, as in HSE06. That is also its band gap.", "The transition across r²SCAN+rVV10's least direct gap, at Γ, is forbidden or nearly so: its Kane energy 2|p|²/m is under 0.01 eV. The first transition at that point whose mean Kane energy is 1 eV or more lies 0.86 eV higher.", "Direct absorption that is under 1 per μm, but can still matter in a thick piece, begins at the least direct gap of 1.39 eV.", "Some polarisation reaches 1 per μm at 1.72 eV, and at 1.91 eV all of them do, a spread of 0.19 eV. The first polarisation lies along b and the last at 36° from c, 90° apart. In between, the strongest absorption falls back to 1.8 per μm, at 1.86 eV.", "Up to 8 eV, the mean ε₂, smoothed by 0.1 eV, has a peak of 20 at 3.2 eV.", "Light of 589 nm lies above the direct gap, so the index there is the real part of a complex one, which we haven't tested and which can change fast with the wavelength. The mean index rises by 0.7981 from 656 to 486 nm, for an Abbe number of 3.8, which doesn't count, since the crystal absorbs at or near those wavelengths.", "Sunlight (AM1.5G) offers 33.2 mA/cm² above the band gap of 1.39 eV, of which a film 500 nm thick on a mirror, with no reflection at its front, absorbs 19.9. With only the radiative loss of a perfect absorber with that gap, a film's efficiency would be 19.8%.", "Spin–orbit coupling, which is left out, narrows the least direct gap by 0.11 eV, and may move the onsets by as much.", "The remaining notes are on the crystal's structure and ground state.", "The crystal lies 12 meV per atom above another structure of this formula, one from our own calculations in space group C2/m too but with its atoms arranged differently."]}, "run_times": {"this_property": ["HSE06 single point with band energies (9 atoms, 72 k-points, bands at 5 k-points): 57 s on 16 vCPUs (Intel Xeon).", "r²SCAN+rVV10 single point with independent-particle optics (9 atoms, 60 k-points, 30-point k-mesh for the optics, 132 bands, k·p interpolation between the k-points): 2.2 min on 4 vCPUs (Intel Xeon).", "r²SCAN+rVV10 single point with independent-particle optics (9 atoms, 60 k-points, 1 k-point for the optics, 27 empty bands): 54 s on 4 vCPUs (Intel Xeon).", "Together these used 28 vCPU-minutes."]}}